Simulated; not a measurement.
{"material": "amorphous Sc₀.₆Al₀.₄O₁.₅ on Si", "family": "amorphous insulators on silicon, germanium and other cubic channels", "design": {"channel": "Si", "host": "Sc", "guest": "Al", "share": 0.4, "nitrogen": 0}, "what": "one cell of amorphous Sc₀.₆Al₀.₄O₁.₅", "formula": "Al18Sc28O69", "method": "Quenched from the melt with the learned potential PET-MAD, which also gave the vibrations, and relaxed with its cell in r²SCAN (our DFT code). The gap with vibrations is from one snapshot, so its difference from the gap at rest is noisy. A gap is at Γ. It passes over one filled level for every 20 anions, and up to as many empty ones that are spread over fewer than ten atoms. Our DFT code is version 0.2.0, and VASP is version 6.6.1, in our patched build r10. PET-MAD gives forces in two ways, as the gradient of its energy and by a quicker direct prediction, which needn't agree with it. This cell was quenched with the gradient, and the glasses in the method's own check against measurements with the direct forces. The optical permittivity is from r²SCAN in VASP.", "check_against_measurements": {"summary": "This method failed its check, against internal photoemission from one group on 12 channels and photoemission from seven groups on silicon. Between channels, a change in the insulator's conduction edge over the channel's valence edge was 0.68 eV off (root mean square), where 0.5 was allowed and predicting no change gives 0.70. A change of insulator was 0.69 eV off for electrons, against 0.64, and 0.87 for holes, against 0.92. Without silica, both were about twice as far off as predicting no change. Against internal photoemission, the conduction edges of insulators other than silica lay 0.5 eV too low on silicon, on average, and 0.5 eV too high on germanium. Barriers for holes were 0.7 eV too high on average, and Al₂O₃'s and HfO₂'s on silicon 0.9 to 2.3 eV too high. Nine of the alloy channels weren't compared, SiGe among them. The channel's gap, which the barrier for electrons subtracts, is unchecked, as are the density, the permittivity and the bonds.", "properties": {}}, "caveats": ["By our own rule, a cell is partly crystallised if its cations' strongest Bragg peak is over half a perfect crystal's. Glassy ones have 0.15 to 0.4 of it, and some lie between.", "The hybrid's gaps of these glasses can miss those of real films by about 2 eV either way. Silica's is 9.9 eV against a measured 8.9 (Afanas'ev and Stesmans, 2000)."], "quench_ps": 14.4, "partly_crystallised": false, "density_g_cm3": 3.434, "optical_permittivity_zz": 3.687, "gap_ev": {"r2scan": 4.514, "hse06": 5.679, "dielectric_dependent_pbe0": 6.639, "dielectric_dependent_pbe0_with_vibrations": 6.342}, "cations": {"Al": {"anions_around": 4.444, "median_bond_angstrom": 1.796}, "Sc": {"anions_around": 5.75, "median_bond_angstrom": 2.105}}, "largest_force_left_ev_angstrom": 0.021, "structure_from_learned_potential": {"lattice_angstrom": [[11.134, 0.0, 0.0], [0.0, 11.134, 0.0], [0.0, 0.0, 11.134]], "sites_fractional": [["O", 0.003, 0.0478, 0.6653], ["Al", 0.3859, 0.0972, 0.7212], ["O", 0.2784, 0.3832, 0.0687], ["O", 0.8268, 0.604, 0.7265], ["Sc", 0.7913, 0.6613, 0.5626], ["O", 0.9517, 0.997, 0.4243], ["Sc", 0.7803, 0.0927, 0.3743], ["Sc", 0.5418, 0.2763, 0.8869], ["Sc", 0.2419, 0.8391, 0.6818], ["O", 0.0569, 0.48, 0.6629], ["O", 0.5451, 0.8508, 0.1799], ["Al", 0.6147, 0.5548, 0.9338], ["O", 0.2576, 0.1941, 0.1942], ["Sc", 0.9898, 0.7218, 0.1328], ["O", 0.9065, 0.1193, 0.2322], ["Sc", 0.245, 0.3668, 0.2558], ["Al", 0.4118, 0.8896, 0.2752], ["Sc", 0.3017, 0.1905, 0.0172], ["O", 0.2499, 0.0171, 0.7327], ["Sc", 0.5753, 0.9197, 0.5732], ["O", 0.3473, 0.5262, 0.2508], ["O", 0.0748, 0.3726, 0.1841], ["O", 0.5248, 0.8467, 0.4053], ["O", 0.8834, 0.5573, 0.1837], ["O", 0.7423, 0.4601, 0.8942], ["Sc", 0.9558, 0.3347, 0.6011], ["O", 0.5822, 0.3291, 0.4773], ["O", 0.8843, 0.3649, 0.3471], ["Sc", 0.3824, 0.7083, 0.4776], ["O", 0.7469, 0.0016, 0.6765], ["O", 0.4757, 0.5585, 0.494], ["Sc", 0.8347, 0.2668, 0.9113], ["O", 0.9102, 0.8035, 0.6041], ["O", 0.22, 0.6703, 0.5535], ["O", 0.1644, 0.1428, 0.4396], ["O", 0.1144, 0.2541, 0.6663], ["O", 0.6543, 0.7675, 0.6253], ["Al", 0.74, 0.4603, 0.7276], ["Sc", 0.025, 0.7973, 0.4548], ["O", 0.5227, 0.0179, 0.7212], ["O", 0.9476, 0.1227, 0.912], ["Sc", 0.4941, 0.427, 0.6207], ["Sc", 0.1108, 0.1161, 0.8169], ["O", 0.5207, 0.1878, 0.053], ["Al", 0.2364, 0.0878, 0.3063], ["Al", 0.0736, 0.0393, 0.5214], ["Sc", 0.6593, 0.99, 0.8502], ["O", 0.108, 0.6176, 0.2246], ["O", 0.3593, 0.766, 0.8376], ["O", 0.6751, 0.4571, 0.3166], ["O", 0.1445, 0.428, 0.4334], ["Al", 0.4061, 0.4793, 0.0828], ["O", 0.1179, 0.75, 0.7835], ["O", 0.7726, 0.47, 0.5594], ["Sc", 0.9435, 0.7114, 0.8058], ["Al", 0.7409, 0.3713, 0.4369], ["O", 0.3871, 0.2022, 0.843], ["O", 0.1526, 0.2729, 0.9124], ["O", 0.5839, 0.5449, 0.7343], ["O", 0.6884, 0.5714, 0.0795], ["Al", 0.646, 0.8256, 0.3043], ["Al", 0.8417, 0.5201, 0.019], ["O", 0.3283, 0.8822, 0.1284], ["Al", 0.114, 0.3941, 0.0196], ["Sc", 0.4924, 0.1715, 0.4178], ["O", 0.3169, 0.4086, 0.6571], ["O", 0.3858, 0.0371, 0.3314], ["O", 0.7532, 0.9936, 0.014], ["O", 0.9181, 0.6532, 0.9723], ["Sc", 0.618, 0.0206, 0.1202], ["O", 0.1505, 0.9014, 0.5299], ["Sc", 0.0061, 0.501, 0.3149], ["O", 0.7199, 0.6935, 0.3338], ["Sc", 0.5202, 0.7107, 0.7396], ["Al", 0.9024, 0.9824, 0.9706], ["O", 0.1391, 0.9839, 0.2401], ["Sc", 0.6938, 0.1786, 0.6456], ["O", 0.6895, 0.1665, 0.8499], ["O", 0.3923, 0.1734, 0.5804], ["O", 0.9654, 0.8135, 0.2864], ["Sc", 0.2214, 0.6764, 0.9126], ["O", 0.9462, 0.3912, 0.0027], ["Al", 0.1734, 0.9302, 0.0873], ["Al", 0.8894, 0.9405, 0.6852], ["O", 0.8098, 0.2322, 0.5125], ["Al", 0.1197, 0.5521, 0.5378], ["O", 0.7518, 0.292, 0.0851], ["Al", 0.9764, 0.9727, 0.2527], ["O", 0.9894, 0.9231, 0.0861], ["O", 0.6104, 0.3276, 0.7178], ["O", 0.8489, 0.3239, 0.737], ["O", 0.5279, 0.9624, 0.9669], ["Sc", 0.2663, 0.6848, 0.1907], ["O", 0.3649, 0.3124, 0.3868], ["O", 0.6275, 0.0773, 0.4931], ["Sc", 0.9082, 0.2876, 0.1849], ["O", 0.8897, 0.8885, 0.8384], ["O", 0.4971, 0.4478, 0.9495], ["O", 0.5867, 0.7111, 0.9072], ["O", 0.4163, 0.8158, 0.6164], ["Sc", 0.2521, 0.282, 0.5323], ["O", 0.1519, 0.7688, 0.0517], ["O", 0.1529, 0.5113, 0.9129], ["Al", 0.6083, 0.2786, 0.1526], ["O", 0.5066, 0.3937, 0.1757], ["O", 0.3139, 0.7778, 0.3318], ["Al", 0.732, 0.575, 0.2321], ["O", 0.1962, 0.0453, 0.9791], ["O", 0.3678, 0.6339, 0.0442], ["O", 0.7322, 0.9522, 0.2773], ["Sc", 0.4921, 0.4489, 0.3493], ["O", 0.6292, 0.175, 0.2721], ["Sc", 0.4566, 0.8065, 0.002], ["Sc", 0.179, 0.3976, 0.7705], ["O", 0.9862, 0.6144, 0.4646]]}, "structure_after_r2scan": {"lattice_angstrom": [[11.057, 0.168, 0.025], [0.168, 11.266, -0.199], [0.025, -0.199, 11.064]], "sites_fractional": [["O", 0.0003, 0.0505, 0.6685], ["Al", 0.3822, 0.1, 0.7182], ["O", 0.2803, 0.3823, 0.07], ["O", 0.8328, 0.6183, 0.7238], ["Sc", 0.8028, 0.6668, 0.5529], ["O", 0.9511, 0.0044, 0.4251], ["Sc", 0.7811, 0.0925, 0.3738], ["Sc", 0.5319, 0.2699, 0.8835], ["Sc", 0.2446, 0.8443, 0.6921], ["O", 0.0522, 0.4792, 0.6611], ["O", 0.5473, 0.8423, 0.1805], ["Al", 0.614, 0.5507, 0.9418], ["O", 0.258, 0.1971, 0.1985], ["Sc", 0.9926, 0.7224, 0.1352], ["O", 0.9056, 0.1162, 0.231], ["Sc", 0.2475, 0.3696, 0.2581], ["Al", 0.4109, 0.8881, 0.2733], ["Sc", 0.2977, 0.1875, 0.0189], ["O", 0.2492, 0.0192, 0.7354], ["Sc", 0.5755, 0.9208, 0.5763], ["O", 0.3506, 0.5281, 0.2529], ["O", 0.0751, 0.3685, 0.1829], ["O", 0.5218, 0.8496, 0.4066], ["O", 0.8832, 0.5657, 0.1851], ["O", 0.7497, 0.4718, 0.8927], ["Sc", 0.9501, 0.3349, 0.5961], ["O", 0.5861, 0.3331, 0.4723], ["O", 0.8821, 0.3652, 0.339], ["Sc", 0.3756, 0.7104, 0.475], ["O", 0.7449, 0.9985, 0.6753], ["O", 0.4661, 0.5609, 0.5018], ["Sc", 0.8319, 0.2746, 0.9108], ["O", 0.9184, 0.8062, 0.6012], ["O", 0.2041, 0.6727, 0.5372], ["O", 0.1615, 0.1415, 0.4408], ["O", 0.1087, 0.254, 0.6664], ["O", 0.6561, 0.7664, 0.623], ["Al", 0.7569, 0.481, 0.7262], ["Sc", 0.0461, 0.7876, 0.4584], ["O", 0.5189, 0.0177, 0.7253], ["O", 0.9464, 0.1296, 0.9224], ["Sc", 0.4891, 0.4201, 0.6191], ["Sc", 0.1077, 0.1188, 0.8203], ["O", 0.5173, 0.1794, 0.0489], ["Al", 0.2374, 0.0906, 0.3053], ["Al", 0.0737, 0.0401, 0.5232], ["Sc", 0.6622, 0.9964, 0.8511], ["O", 0.1105, 0.6086, 0.2189], ["O", 0.3611, 0.7599, 0.8367], ["O", 0.6745, 0.4716, 0.326], ["O", 0.1415, 0.4248, 0.4296], ["Al", 0.4085, 0.475, 0.0856], ["O", 0.1211, 0.7495, 0.7863], ["O", 0.7884, 0.4716, 0.5585], ["Sc", 0.9454, 0.7207, 0.8112], ["Al", 0.7433, 0.3755, 0.435], ["O", 0.3734, 0.2016, 0.8446], ["O", 0.1475, 0.2734, 0.9158], ["O", 0.5948, 0.5292, 0.7229], ["O", 0.6848, 0.5742, 0.0868], ["Al", 0.6471, 0.8272, 0.3075], ["Al", 0.8438, 0.5288, 0.0211], ["O", 0.3311, 0.8818, 0.1241], ["Al", 0.1135, 0.3974, 0.0224], ["Sc", 0.4936, 0.1713, 0.4165], ["O", 0.309, 0.4092, 0.6576], ["O", 0.3892, 0.0387, 0.3255], ["O", 0.7526, 0.0044, 0.0165], ["O", 0.9153, 0.6595, 0.9745], ["Sc", 0.6147, 0.0132, 0.1246], ["O", 0.1557, 0.9045, 0.535], ["Sc", 0.0035, 0.4988, 0.3098], ["O", 0.7275, 0.7003, 0.3446], ["Sc", 0.5267, 0.6997, 0.7297], ["Al", 0.9038, 0.991, 0.9771], ["O", 0.1427, 0.9874, 0.2389], ["Sc", 0.6978, 0.1801, 0.6482], ["O", 0.6927, 0.1719, 0.8483], ["O", 0.3841, 0.1662, 0.5744], ["O", 0.9821, 0.8158, 0.2915], ["Sc", 0.2259, 0.671, 0.9117], ["O", 0.9451, 0.3973, 0.0034], ["Al", 0.1743, 0.9287, 0.0859], ["Al", 0.8916, 0.942, 0.6843], ["O", 0.8106, 0.2352, 0.507], ["Al", 0.1141, 0.5477, 0.5369], ["O", 0.7506, 0.2911, 0.0833], ["Al", 0.9816, 0.9727, 0.2573], ["O", 0.9901, 0.9222, 0.0878], ["O", 0.5676, 0.2916, 0.7085], ["O", 0.8365, 0.3282, 0.7323], ["O", 0.5353, 0.9497, 0.9662], ["Sc", 0.2664, 0.6817, 0.1898], ["O", 0.3666, 0.3159, 0.3915], ["O", 0.6283, 0.0785, 0.4952], ["Sc", 0.911, 0.2797, 0.1795], ["O", 0.8922, 0.8981, 0.8398], ["O", 0.5018, 0.4425, 0.95], ["O", 0.5869, 0.6982, 0.9005], ["O", 0.4148, 0.8114, 0.6184], ["Sc", 0.2481, 0.2803, 0.5312], ["O", 0.1547, 0.7662, 0.0537], ["O", 0.1517, 0.5109, 0.9167], ["Al", 0.607, 0.2683, 0.1475], ["O", 0.5085, 0.3875, 0.1775], ["O", 0.3106, 0.783, 0.3289], ["Al", 0.7319, 0.5806, 0.2389], ["O", 0.1925, 0.0437, 0.9811], ["O", 0.3717, 0.6278, 0.0437], ["O", 0.7314, 0.9492, 0.2764], ["Sc", 0.4938, 0.4509, 0.3521], ["O", 0.629, 0.1707, 0.2679], ["Sc", 0.4598, 0.8013, 0.9995], ["Sc", 0.1722, 0.3946, 0.7716], ["O", 0.9813, 0.6122, 0.4623]]}, "run_times": ["r²SCAN and HSE06 on the channel's crystal in our DFT code (8 atoms): 26 s on 16 vCPUs (Intel Xeon).", "melt and quench of the insulator on the channel with PET-MAD, 10 runs (229 atoms): 673 to 4,716 s each on 16 vCPUs (AMD EPYC, Intel Xeon).", "r²SCAN relaxation of the stack in our DFT code, 10 runs (229 atoms): 93 to 217 s each on 16 vCPUs (AMD EPYC).", "melt, quench and vibrations of the glass with PET-MAD, on its energy's gradient, 6 runs (115 atoms): 2,485 to 3,586 s each on 4 vCPUs (AMD EPYC, Intel Xeon).", "r²SCAN relaxation of the glass in our DFT code, 6 runs (115 atoms): 96 to 172 s each on 16 vCPUs (AMD EPYC, Intel Xeon).", "levels of the glass in our DFT code, once with HSE06 and twice with dielectric-dependent PBE0, 6 runs (115 atoms): 283 to 730 s each on 16 vCPUs (AMD EPYC, Intel Xeon)."]}